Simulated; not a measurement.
{"formula": "Cr(SO4)2", "space_group": "C2/m", "property": "Raman spectrum", "method": {"name": "harmonic modes at Γ, from force constants by displacements in r²SCAN+U+rVV10", "program": "The DFT code, with our own scripts for the modes and their symmetries", "known_error": "In our tests on 8 metals, half of 23 measured Raman lines were met within 2.1%, but three were 13 to 15% off."}, "notes": ["Only a few kinds of bond are examined in naming a mode's motion, so it may also stretch others.", "The lines' areas aren't calculated.", "Scattering by magnons is left out.", "The k-points can move a metal's low modes far: in our tests a denser mesh raised one by half in one metal, and made a large imaginary one real in another.", "Wavevectors q are in the reciprocal axes of the conventional cell.", "The remaining notes are on the crystal's structure and ground state.", "r²SCAN+U+rVV10 can choose the wrong magnetic order, or give one to a crystal that really has none."], "caution": "Some of these results are doubtful; see the notes after them.", "structure": {"cell": {"a": 9.007, "b": 6.751, "c": 4.52, "beta": 98.8}, "sites": [["Cr", "2a", 0, 0, 0], ["S", "4i", 0.2009, 0, 0.6551], ["O", "4i", 0.1643, 0, 0.3218], ["O", "4i", 0.3586, 0, 0.7458], ["O", "8j", 0.1178, 0.171, 0.7761]], "relaxed_in": "r²SCAN+U+rVV10 (U = 1 eV on Cr)", "starting_structure": "a calculated one from the Alexandria database"}, "values": {"lines_allowed_by_symmetry": 15, "strongest_line_cm-1": null, "strongest_line_percent_of_area": null, "strongest_line_efficiency_1e-9_per_cm_per_sr": null, "total_efficiency_1e-9_per_cm_per_sr": null, "lines": [{"frequency_cm-1": 76, "symmetry": "Bg", "kinetic_energy_and_motion": "O 73%, S 27%; shifts SO₄ groups"}, {"frequency_cm-1": 146, "symmetry": "Ag", "kinetic_energy_and_motion": "O 84%, S 16%; turns SO₄ groups"}, {"frequency_cm-1": 206, "symmetry": "Ag", "kinetic_energy_and_motion": "O 83%, S 17%; shifts SO₄ groups"}, {"frequency_cm-1": 230, "symmetry": "Bg", "kinetic_energy_and_motion": "O 99%; turns SO₄ groups"}, {"frequency_cm-1": 277, "symmetry": "Ag", "kinetic_energy_and_motion": "O 66%, S 34%; shifts SO₄ groups"}, {"frequency_cm-1": 346, "symmetry": "Bg", "kinetic_energy_and_motion": "O 93%; bends SO₄ groups"}, {"frequency_cm-1": 467, "symmetry": "Bg", "kinetic_energy_and_motion": "O 87%; bends SO₄ groups"}, {"frequency_cm-1": 520, "symmetry": "Ag", "kinetic_energy_and_motion": "O 97%; bends SO₄ groups"}, {"frequency_cm-1": 563, "symmetry": "Ag", "kinetic_energy_and_motion": "O 73%, S 27%; bends SO₄ groups"}, {"frequency_cm-1": 663, "symmetry": "Ag", "kinetic_energy_and_motion": "O 71%, S 29%; bends SO₄ groups"}, {"frequency_cm-1": 668, "symmetry": "Bg", "kinetic_energy_and_motion": "O 83%, S 17%; stretches Cr–O"}, {"frequency_cm-1": 921, "symmetry": "Ag", "kinetic_energy_and_motion": "O 85%; stretches S–O"}, {"frequency_cm-1": 974, "symmetry": "Ag", "kinetic_energy_and_motion": "O 78%, S 22%; stretches S–O antisymmetrically"}, {"frequency_cm-1": 1317, "symmetry": "Ag", "kinetic_energy_and_motion": "O 61%, S 39%; stretches S–O antisymmetrically"}, {"frequency_cm-1": 1592, "symmetry": "Bg", "kinetic_energy_and_motion": "O 64%, S 36%; stretches S–O antisymmetrically"}], "optical_modes_by_where_symmetry_allows_them": {"Raman": "9Ag + 6Bg", "infrared": "6Au + 9Bu"}}, "ground_state": {"method": "r²SCAN+U+rVV10", "program": "dft", "energy_above_hull_meV_per_atom": 120, "magnetic_order": "ferromagnetic", "kind_of_order_is_decided_in_this_method": false}, "notes_on_the_results": {"notes": ["In frozen waves, with the same functional and other k-points, the mode nearest to the one at 76 cm⁻¹ lies at 92, so that frequency is doubtful.", "In frozen waves, with the same functional and other k-points, the mode nearest to the one at 1592 cm⁻¹ lies at 1324, so that frequency is doubtful.", "In r²SCAN+U+rVV10 the crystal has no gap, so any laser would be in resonance.", "The forces are far from proportional to the displacements, so these frequencies are rough.", "Its harmonic spectrum, by frozen waves, has a mode of 1402i cm⁻¹ at the zone-boundary point q = (1, 0, 0), so the crystal may distort at 0 K, and all of this is for the undistorted structure. With a Hubbard U, so large an imaginary mode, beside unusually noisy force constants, probably means that the electrons' calculated state is itself unstable, or nearly so, to an order of charges or orbitals that its cell or symmetry leaves out. It then doesn't show that the real crystal distorts. The numbers here are for that same state, and may be far off. r²SCAN can invent an imaginary mode in a magnetic metal: in our test it gave a stable ferromagnet (hcp Co) a large one, in two programs.", "The remaining notes are on the crystal's structure and ground state.", "The crystal's relaxation moved far from the starting structure.", "The magnetic order is undecided, since the lowest states are too close to rank with confidence.", "The crystal comes out as a metal with its U, which suits insulators: a U favours moments, and an order of charges or orbitals that would open a gap can be missed."]}, "run_times": {"this_property": ["r²SCAN+U+rVV10 finite-difference Γ-point phonons with their ground state (11 atoms, 720 k-points, spin-polarised): 2.4 h on 16 vCPUs (Intel Xeon)."]}}